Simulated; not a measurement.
{"formula": "Mn2Mo3O8", "space_group": "P6_3mc", "property": "relaxed structure and ground state", "method": {"name": "revPBE+D3", "program": "dft", "in_general": "The crystal is relaxed with density functional theory in a plane-wave PAW code, using revPBE+D3, with spin. That is revPBE, a GGA functional, with the D3(BJ) correction for dispersion forces. DFT starts from a learned potential's guess (PET-MAD or PET-OMat) where that lies near the starting structure, and from the starting structure too where the guess goes far. A few collinear magnetic orders are tried wherever a moment survives, and the relaxation keeps the starting symmetry unless such an order lowers it. All this is at 0 K, for perfectly ordered crystals, without zero-point energy, spin–orbit coupling or a Hubbard U."}, "caution": "Some of these results are doubtful; see the notes after them.", "structure": {"cell": {"a": 5.789, "c": 10.134}, "sites": [["Mn", "2b", "1/3", "2/3", 0], ["Mn", "2b", "1/3", "2/3", 0.4341], ["Mo", "6c", 0.1454, 0.8546, 0.7014], ["O", "2a", 0, 0, 0.061], ["O", "2b", "1/3", "2/3", 0.8038], ["O", "6c", 0.1639, 0.8361, 0.3198], ["O", "6c", 0.4891, 0.5109, 0.5894]], "relaxed_in": "revPBE+D3", "starting_structure": "a measured one from the Crystallography Open Database", "before_relaxation": {"space_group": "P6_3mc", "cell": {"a": 5.8, "c": 10.242}, "sites": [["Mn", "2b", "1/3", "2/3", 0], ["Mn", "2b", "1/3", "2/3", 0.4382], ["Mo", "6c", 0.1459, 0.8541, 0.702], ["O", "2a", 0, 0, 0.0642], ["O", "2b", "1/3", "2/3", 0.8036], ["O", "6c", 0.1646, 0.8354, 0.3166], ["O", "6c", 0.4874, 0.5126, 0.5918]]}}, "values": {"volume_Å3_per_atom": 11.31, "density_g_per_cm3": 5.94, "formation_energy_eV_per_atom": -1.748, "band_gap_eV": 0.63, "least_direct_gap_eV": 0.78, "magnetic_order": "ferrimagnetic", "net_spin_moment_μB_per_formula_unit": 0.0, "largest_atomic_spin_moment_μB": 3.89}, "measured": ["Measured at an unlisted temperature: a = 5.800 Å and c = 10.242 Å (Abe et al., Journal of Solid State Chemistry, 2009; COD 1563739). The relaxed volume is 1.4% smaller. In the measured cell, the relaxed fractional coordinates put every atom within 0.04 Å of its measured place."], "notes_on_the_results": {"notes": ["Relaxed Mn₂Mo₃O₈: space group P6_3mc, 26 atoms in the primitive cell, 11.31 Å³ per atom, 5.94 g/cm³", "Neighbours: Mn1 has 4 O (1 at 1.99 and 3 at 2.00 Å) [MnO₄ tetrahedron, angles 101 to 117°]. Mn2 has 6 O (3 at 2.06 and 3 at 2.22 Å) [MnO₆ octahedron, angles 75 to 96°]. Mo has 6 O at 1.97 to 2.15 Å and 2 Mo at 2.53 Å [MoO₆ octahedron, angles 78 to 101°]. O1 has 3 Mo at 2.04 Å. O2 has 1 Mn at 1.99 Å and 3 Mo at 2.15 Å. O3 has 2 Mo at 1.97 Å and 1 Mn at 2.06 Å. O4 has 2 Mn at 2.00 and 2.22 Å and 2 Mo at 2.08 Å. The shortest Mn–Mo distance is 3.30 Å and Mn–Mn 3.41 Å.", "DFT ends in this structure both from the starting structure and from a learned potential's guess.", "Formation energy: −1.748 eV per atom, from antiferromagnetic γ-Mn (space group I4/mmm, not its usual form), bcc Mo (space group Im-3m) and O₂ molecules.", "D3's coefficients for Mn aren't steady in this crystal. As its lengths go from 85% to 102%, their change moves D3's energy by 130 meV per atom, by the program s-dftd3. In our tests of HSE06+D3, crystals in which it moved by over 8 meV per atom typically came out 2% larger in volume than in r²SCAN+rVV10, and others 3% smaller. So this cell and its energy may be false.", "Magnetism: ferrimagnetic, with no net moment. Spins are opposed in all of the Mn1–Mn2 pairs at 3.41 Å and in all at 4.40 Å. The moments within atomic spheres, whose radii are about 0.4 of each atom's shortest bond and so grow with it, are Mn1 3.77, Mn2 −3.89, O2 0.03 μB.", "This is the lowest state found from ten collinear starts. On the structure relaxed from parallel spins, rougher runs with fewer k-points give the states these energies in meV per Mn, by the share of pairs that are opposed: this order (all of Mn1–Mn2 at 3.41 Å, all at 4.38 Å and none of Mn1–Mn1 at 6.07 Å), −39; all of Mn1–Mn2 at 3.41 Å, none at 4.38 Å and all of Mn1–Mn1 at 6.07 Å, −36; 2/3 of Mn1–Mn2 at 3.41 Å, none at 4.38 Å and 2/3 of Mn1–Mn1 at 6.07 Å, −32; parallel, 0. With each relaxed and with the full k-points, this state lies 40 meV per Mn below parallel spins. The list leaves out further states, from −31 up.", "Band gap (revPBE+D3): 0.63 eV, from the top of the valence bands at M in the spin of the negative moments to the bottom of the conduction bands at M in the other. The least direct gap within one spin is 0.78 eV, at M."], "on_the_method": {"caveats": ["D3's coefficients for Mn aren't steady in this crystal. As its lengths go from 85% to 102%, their change moves D3's energy by 130 meV per atom, by the program s-dftd3. In our tests of HSE06+D3, crystals in which it moved by over 8 meV per atom typically came out 2% larger in volume than in r²SCAN+rVV10, and others 3% smaller. So this cell and its energy may be false.", "D3's coefficients change steeply with this crystal's size, which may have given it a false cell, energy, modulus or magnetic order."]}}, "run_times": {"this_calculation": ["revPBE+D3 single point, 14 runs (26 atoms, spin-polarised): from 17 s (75 k-points, light settings) to 67 s (192 k-points) on 4 vCPUs (AMD EPYC), summing to 7.5 min.", "revPBE+D3 single point, 5 runs (spin-polarised): from 27 s (26 atoms, 196 k-points) to 99 s (52 atoms, 54 k-points, light settings) on 16 vCPUs, summing to 4.8 min.", "revPBE+D3 relaxation, 5 runs (26 atoms, spin-polarised): from 19 s (75 k-points, 8 steps) to 72 s (144 k-points, 12 steps) on 16 vCPUs (AMD EPYC), summing to 2.6 min.", "revPBE+D3 single point with band energies, 3 runs (26 atoms, 196 k-points, spin-polarised): from 20 s (bands at 17 k-points) to 38 s (bands at 61 k-points) on 16 vCPUs (AMD EPYC), summing to 79 s.", "s-dftd3, D3 dispersion energies at several volumes (26 atoms): 1 s on 4 vCPUs (AMD EPYC).", "Together these used 2.8 vCPU-hours."]}}